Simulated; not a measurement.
{"material": "amorphous Si₃₀Sn₂₇Ga₂₃In₂₀ oxide", "nominal_atomic_percent": {"Ga": 8.26, "In": 7.18, "O": 64.09, "Si": 10.77, "Sn": 9.69}, "how_its_cells_were_made": "The learned potential PET-MAD-S 1.6 cooled 6 melts of about 103 atoms (starting temperature 3600 to 4100 K) at 79 to 91 K/ps, with its pressure corrected to DFT's, to 45% of their starting temperature, and then to 300 K in a few ps. VASP, in r²SCAN+rVV10 without spin, then relaxed each glass's atoms and volume at 0 K. Springs kept the hot anions from pairing. So fast a quench leaves more disorder than a real glass has, and the composition may really crystallise or unmix.", "cell": "Number 1 of 6. One cell's values scatter about the glass's.", "atoms_in_the_cell": {"Ga": 9, "In": 7, "O": 66, "Si": 11, "Sn": 10}, "structure": {"method": "A learned potential's quench, last relaxed in r²SCAN+rVV10 by our DFT code.", "cubic_cell_side_angstrom": 10.895, "positions_angstrom": {"Ga": [[4.25, 7.41, 10.13], [6.38, 0.84, 4.96], [10.29, 4.22, 1.32], [3.77, 6.84, 2.5], [4.35, 1.26, 9.17], [7.15, 0.83, 7.57], [5.39, 4.93, 5.34], [8.83, 8.45, 1.64], [7.77, 3.78, 7.01]], "In": [[5.38, 4.08, 9.59], [6.12, 7.0, 7.53], [1.72, 2.56, 10.24], [10.52, 1.03, 1.02], [9.6, 2.68, 4.4], [7.75, 5.93, 10.83], [10.53, 0.37, 7.84]], "O": [[9.25, 9.71, 4.22], [5.89, 9.48, 10.74], [9.47, 3.52, 7.89], [4.85, 7.95, 3.52], [3.47, 9.82, 1.9], [8.44, 7.01, 5.31], [4.78, 0.98, 5.88], [2.75, 8.91, 10.23], [10.88, 6.28, 3.83], [0.09, 7.14, 8.82], [6.37, 5.07, 3.69], [3.42, 1.55, 1.43], [7.25, 8.77, 8.47], [2.5, 1.74, 6.52], [7.02, 2.22, 6.41], [7.31, 9.29, 2.33], [5.26, 2.17, 10.6], [10.15, 0.95, 5.79], [8.4, 6.67, 2.14], [4.57, 2.65, 7.95], [4.75, 8.44, 8.61], [10.25, 1.01, 3.24], [5.86, 0.5, 1.62], [7.4, 10.64, 6.13], [2.94, 5.07, 7.53], [0.47, 5.67, 1.27], [5.49, 2.92, 2.33], [8.53, 1.88, 0.74], [3.69, 9.27, 5.59], [4.68, 7.5, 1.02], [9.28, 10.27, 1.18], [7.62, 1.49, 3.75], [8.52, 6.33, 8.59], [2.7, 0.9, 9.65], [8.57, 0.81, 8.69], [6.27, 4.85, 0.87], [10.74, 8.18, 1.84], [2.82, 0.77, 3.83], [3.3, 4.04, 10.0], [4.08, 5.1, 2.52], [2.06, 7.47, 2.26], [2.22, 5.78, 5.03], [9.61, 9.23, 7.31], [5.71, 0.09, 8.58], [0.61, 2.85, 1.09], [5.64, 10.22, 4.0], [4.49, 6.45, 5.97], [9.16, 4.07, 2.75], [10.74, 1.61, 9.69], [4.29, 3.54, 5.39], [0.05, 5.66, 6.42], [8.49, 7.87, 10.8], [5.69, 6.17, 9.5], [2.29, 7.57, 7.04], [1.33, 10.85, 1.57], [2.67, 6.55, 9.69], [9.3, 4.43, 10.61], [7.19, 3.4, 8.95], [0.96, 4.45, 9.18], [0.9, 10.05, 4.7], [0.5, 3.73, 4.55], [1.45, 10.24, 7.47], [8.56, 4.23, 5.32], [6.46, 5.08, 6.83], [6.23, 8.35, 5.84], [0.13, 9.38, 9.94]], "Si": [[4.03, 2.33, 6.41], [0.67, 5.23, 5.01], [2.93, 6.27, 6.4], [5.0, 1.83, 1.26], [5.05, 8.95, 4.84], [10.42, 10.83, 4.5], [2.46, 5.09, 9.08], [5.58, 4.54, 2.31], [0.55, 6.78, 2.39], [5.93, 9.45, 9.17], [2.78, 0.35, 2.32]], "Sn": [[8.86, 2.59, 9.72], [9.27, 8.25, 9.04], [8.27, 8.9, 5.74], [1.59, 8.54, 8.56], [8.45, 5.65, 3.87], [10.28, 5.32, 8.22], [5.39, 9.29, 1.83], [7.85, 0.43, 2.11], [2.48, 10.83, 5.64], [1.4, 9.03, 0.76]]}}, "density": {"method": "The volume that VASP's r²SCAN+rVV10 gave after the learned potential's quench.", "known_error": "It was 4% from the measured density (root mean square) in 45 oxide glasses and dense films.", "g_per_cm3": 5.12}, "thermal_conductivity": {"method": "Calculated by the harmonic theory of Allen and Feldman, in r²SCAN+rVV10 without spin, by our plane-wave PAW DFT code. That relaxed the cell's atoms again at its volume, to 0.003 eV/Å, and found its force constants by perturbation theory, at 500 eV and Γ. They were interpolated to 4×4×4 wavevectors, with the long-ranged forces of the Born charges. A mode's diffusivity sums its couplings to the others by the heat flux, and we gave that sum's delta function a Gaussian's standard deviation of 1.2 meV, which is four spacings of the lower half of the modes. The modes have Bose–Einstein statistics, and the structure is frozen at every temperature. Anharmonicity, the long free paths of sound waves, any electrons' heat and a film's interfaces are left out.", "known_error": "It usually reads low, and it failed its check on films. For about 55 bulk oxide glasses at room temperature, it gave a median 0.8 of the measured value, and 0.65 to 1.1 for eight in ten. About a quarter of those were measured as diffusivities, which we multiplied by our own heat capacities. For 19 oxide and nitride films the median was 0.8 too, but that range was 0.5 to 1.6, and it predicted the changes between one laboratory's films no better than assuming none. In–Zn and In–Ga–Zn oxides read 0.45 to 0.75, and no oxide of Hf or Zr could be checked. Other temperatures are nearly unchecked, and the cold values can be much lower still, as Si₃N₄'s was at 100 K.", "at_300_k_w_per_m_k": 0.68, "along_x_y_and_z_at_300_k_w_per_m_k": [0.66, 0.714, 0.666], "by_temperature_w_per_m_k": {"100 K": 0.389, "150 K": 0.51, "200 K": 0.588, "250 K": 0.642, "300 K": 0.68, "400 K": 0.728, "500 K": 0.756, "600 K": 0.773}}, "dielectric_response": {"method": "Perturbation theory in r²SCAN+rVV10 by our DFT code, on a shifted 2×2×2 mesh, with the ions' part from the harmonic modes at Γ. One soft mode can dominate that part in a cell.", "known_error": "These weren't themselves checked against measurements. In 356 oxide cells both constants were a median 2% above those of a method in VASP, whose static constant erred by about 25% against measured oxides. That one was 1.6 to 1.8 times too high for five of nine films with much La or Zr, and only 0.4 to 0.6 of the four highest measured constants, those of Nb₂O₅, SrTa₂O₆, LaLuO₃ and a bismuth borate.", "electronic_dielectric_constant": 3.48, "static_dielectric_constant": 11.5, "mean_born_charges_e": {"Ga": 2.97, "In": 3.3, "O": -1.91, "Si": 3.3, "Sn": 3.99}}, "run_times": ["r²SCAN+rVV10 relaxation, perturbation theory with a field and Allen–Feldman sums in our DFT code (103 atoms): 589 s on 16 vCPUs (AMD EPYC)."]}